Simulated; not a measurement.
{"formula": "KNiF3", "space_group": "Pm-3m", "property": "relaxed structure and ground state", "method": {"name": "rVV10", "program": "VASP 6.6.1", "in_general": "The crystal is relaxed with density functional theory in VASP, a plane-wave PAW code, using rVV10, a nonlocal van der Waals functional, with spin. DFT starts from a learned potential's guess (PET-MAD or PET-OMat) where that lies near the starting structure, and from the starting structure too where the guess goes far. A few collinear magnetic orders are tried wherever a moment survives, and the relaxation keeps the starting symmetry unless such an order lowers it. All this is at 0 K, for perfectly ordered crystals, without zero-point energy, spin–orbit coupling or a Hubbard U. VASP gives the energies, forces and stresses, and our own optimiser moves the atoms and the cell, with the stress corrected for the finite cutoff.", "caveats": ["This functional's exchange is a GGA's, which makes a magnetic insulator's gap far too narrow, or closes it. In our test rev-vdW-DF2 gave NiCl₂ 1.0 eV, where HSE06 gave 4.2."]}, "notes": ["This functional's exchange is a GGA's, which makes a magnetic insulator's gap far too narrow, or closes it. In our test rev-vdW-DF2 gave NiCl₂ 1.0 eV, where HSE06 gave 4.2."], "structure": {"cell": {"a": 4.037}, "sites": [["K", "1a", 0, 0, 0], ["Ni", "1b", 0.5, 0.5, 0.5], ["F", "3c", 0, 0.5, 0.5]], "relaxed_in": "rVV10", "starting_structure": "a measured one from the Crystallography Open Database", "before_relaxation": {"space_group": "Pm-3m", "cell": {"a": 4}, "sites": [["K", "1a", 0, 0, 0], ["Ni", "1b", 0.5, 0.5, 0.5], ["F", "3c", 0, 0.5, 0.5]]}}, "values": {"volume_Å3_per_atom": 13.16, "density_g_per_cm3": 3.91, "formation_energy_eV_per_atom": -2.397, "band_gap_eV": 1.69, "least_direct_gap_eV": 1.71, "magnetic_order": "antiferromagnetic", "net_spin_moment_μB_per_formula_unit": 0.0, "largest_atomic_spin_moment_μB": 1.56}, "measured": ["Measured at an unlisted temperature: a = 4.000 Å (Wyckoff, The Structure of Crystals, second edition, 1931; COD 5910032). Cells that old were often given in kX units, and so may be 0.2% too short. The relaxed volume is 2.8% larger."], "notes_on_the_results": {"notes": ["Relaxed KNiF₃: space group Pm-3m, 5 atoms in the primitive cell, 13.16 Å³ per atom, 3.91 g/cm³", "Neighbours: K has 12 F at 2.85 Å [KF₁₂ cuboctahedron]. Ni has 6 F at 2.02 Å [NiF₆ octahedron]. F has 2 Ni at 2.02 Å (180° apart) and 4 K at 2.85 Å. The shortest K–Ni distance is 3.50 Å.", "Formation energy: −2.397 eV per atom, from bcc K (space group Im-3m), ferromagnetic fcc Ni (space group Fm-3m) and F₂ molecules.", "Magnetism: antiferromagnetic, with no net moment. Spins are opposed in all of the Ni–Ni pairs at 4.04 Å and in none at 5.71 Å. The spins form alternating (111) layers, 2.3 Å apart. The pairs that F bridges at over 140° are Ni–F–Ni at 4.04 Å (180°), all opposed. The moments within atomic spheres, whose radii are about 0.4 of each atom's shortest bond and so grow with it, are Ni ±1.56 μB.", "This is the lowest state found from five collinear starts. On the structure relaxed from parallel spins, rougher runs with fewer k-points give the states these energies in meV per Ni, by the share of Ni–Ni pairs that are opposed: this order (all at 4.06 Å), −188; 2/3 at 4.06 Å, −131; 1/3 at 4.06 Å, −68; parallel, 0. With each relaxed and with the full k-points, this state lies 188 meV per Ni below parallel spins. The list leaves out the state without moments, which lies at +481.", "Band gap (rVV10): 1.69 eV, indirect. The least direct gap is 1.71 eV. That is in the zone of the magnetic cell, which is twice as large as the crystal's primitive cell and folds its bands."]}, "run_times": {"this_calculation": ["VASP, rVV10 single point, 10 runs: from 9 s (5 atoms, 54 k-points, light settings) to 1.7 min (10 atoms, 6×6×6 k-mesh, spin-polarised) on 16 vCPUs, summing to 5.8 min.", "The learned potential PET-OMat, finite-difference Hessian to precondition DFT's relaxation, 2 runs: 11 s (5 atoms) and 11 s (10 atoms) on 4 vCPUs (AMD EPYC).", "VASP, rVV10 relaxation, 2 runs (spin-polarised, 3 steps): 61 s (5 atoms, 5×5×5 k-mesh) and 2.2 min (10 atoms, 4×4×4 k-mesh) on 16 vCPUs.", "VASP, rVV10 single point with band energies (10 atoms, 6×6×6 k-mesh, bands at 38 k-points, spin-polarised): 2.0 min on 16 vCPUs (Intel Xeon).", "Together these used 3.0 vCPU-hours."]}}